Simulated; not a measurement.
{"formula": "Rb4ThO4", "space_group": "C2/m", "property": "electric field gradients and quadrupole couplings", "method": {"name": "r²SCAN", "program": "dft", "known_error": "In our tests on 74 crystals, 83 quadrupole couplings of various elements lay typically 10% from the measured ones, and within 25% four times in five, though small ones can be far off."}, "notes": ["The gradients are for atoms at rest. Vzz is the tensor's principal value of largest size. A coupling is the size of eQVzz/h, for the isotope's tabulated quadrupole moment Q (Stone, IAEA, INDC(NDS)-0833, 2021). A site's number counts its element's sites in the structure's order.", "Spin–orbit coupling is left out, which can move the gradients at and beside Th. In our tests it moved some heavy elements' by next to nothing, and Bi's in Bi₂Se₃ by over half.", "We haven't compared a gradient at Th with measurement, so the known error doesn't cover it.", "The remaining notes are on the crystal's structure and ground state.", "The gap in r²SCAN is typically 20 to 30% too narrow, by our tests.", "With spin–orbit coupling a gap in r²SCAN is usually too narrow, so it needn't be nearer the real one than the gap without."], "values": {"sites": {"Rb1": {"Vzz_1e21_V_per_m2": 10.2, "asymmetry": 0.73, "Vzz_axis": "at 30° to its shortest bond (to O)", "isotope": "87Rb", "quadrupole_coupling_size_MHz": 32.9, "highest_NQR_line_MHz": 17.9}, "Rb2": {"Vzz_1e21_V_per_m2": -9.43, "asymmetry": 0.51, "Vzz_axis": "towards a neighbouring O", "isotope": "87Rb", "quadrupole_coupling_size_MHz": 30.4, "highest_NQR_line_MHz": 15.8}, "Th": {"Vzz_1e21_V_per_m2": 52.4, "asymmetry": 0.06, "isotope": "229Th", "quadrupole_coupling_size_MHz": 3938, "highest_NQR_line_MHz": 1181}, "O1": {"Vzz_1e21_V_per_m2": 1.48, "asymmetry": 0.02, "isotope": "17O", "quadrupole_coupling_size_MHz": 0.914, "highest_NQR_line_MHz": 0.274}, "O2": {"Vzz_1e21_V_per_m2": -1.02, "asymmetry": 0.37, "isotope": "17O", "quadrupole_coupling_size_MHz": 0.629, "highest_NQR_line_MHz": 0.184}}}, "structure": {"cell": {"a": 13.322, "b": 3.793, "c": 9.52, "beta": 120.59}, "sites": [["Rb", "4i", 0.2072, 0, 0.8162], ["Rb", "4i", 0.3834, 0, 0.5996], ["Th", "2a", 0, 0, 0], ["O", "4i", 0.1682, 0, 0.2499], ["O", "4i", 0.4306, 0, 0.0844]], "relaxed_in": "r²SCAN", "starting_structure": "a calculated one from the Alexandria database"}, "ground_state": {"method": "r²SCAN", "program": "dft", "energy_above_hull_meV_per_atom": 15, "magnetic_order": "none"}, "run_times": {"this_property": ["r²SCAN single point with electric field gradients (9 atoms, 200 k-points): 22 s on 4 vCPUs (Intel Xeon)."]}}